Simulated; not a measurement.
{"formula": "PbCu2(TeO3)2Cl2", "space_group": "P2_1", "property": "Bader charges", "method": {"name": "r²SCAN+U (U = 3 eV on Cu), with Bader's analysis of the density", "program": "our DFT code", "known_error": "In our tests on over 100 crystals, our DFT code's and VASP's mean charges of an element differed by 0.01 e in the median, and by about 0.3 e at most, in perchlorates, where our DFT code's match a calculation with all the electrons."}, "notes": ["A Bader charge is not an oxidation state: in a salt it's usually smaller, and in an alloy it also counts how the atoms share the space.", "Our own script averages the atoms' charges, and gives any maximum of the density on a bond between two like atoms of a non-metal or metalloid to those atoms.", "The values leave out spin–orbit coupling.", "The remaining notes are on the crystal's structure and ground state.", "In our tests on ten oxides and oxychlorides of divalent Cu, the gap in r²SCAN with a U missed measured ones by 0.4 eV on average, and was from 1.0 too narrow to 0.4 too wide.", "r²SCAN+U can choose the wrong magnetic order, or give one to a crystal that really has none.", "Where Cu is beyond divalent, the gap and the moments can be false: r²SCAN with a U gave both to LaCuO₃, whose films are paramagnetic metals (Wang et al., arXiv:2504.07369, 2025)."], "structure": {"cell": {"a": 7.271, "b": 7.304, "c": 8.319, "beta": 96.54}, "sites": [["Pb", "2a", 0.1272, 0, 0.0592], ["Cu", "2a", 0.3184, 0.0062, 0.5878], ["Cu", "2a", 0.3611, 0.4903, 0.0897], ["Te", "2a", 0.1276, 0.3551, 0.3868], ["Te", "2a", 0.3541, 0.6288, 0.7688], ["Cl", "2a", 0.1046, 0.237, 0.772], ["Cl", "2a", 0.4486, 0.7229, 0.3774], ["O", "2a", 0.13, 0.8178, 0.6253], ["O", "2a", 0.145, 0.3702, 0.1621], ["O", "2a", 0.1899, 0.106, 0.3924], ["O", "2a", 0.2035, 0.6534, 0.9415], ["O", "2a", 0.4597, 0.8672, 0.758], ["O", "2a", 0.462, 0.0527, 0.0613]], "relaxed_in": "r²SCAN+U (U = 3 eV on Cu)", "starting_structure": "a calculated one from the Materials Project"}, "values": {"mean_charges_e": {"Pb": 1.49, "Cu": 1.2, "Te": 2.34, "Cl": -0.69, "O": -1.2}, "mean_basin_volumes_Å3": {"Pb": 21.8, "Cu": 10.8, "Te": 18.4, "Cl": 27.6, "O": 14.0}}, "ground_state": {"method": "r²SCAN+U", "program": "our DFT code", "energy_above_hull_meV_per_atom": 0, "magnetic_order": "ferrimagnetic"}, "notes_on_the_results": {"notes": ["The remaining notes are on the crystal's structure and ground state.", "Its opposed Cu moments are equal, as in an antiferromagnet, and it counts as ferrimagnetic only because no symmetry relates their sites."]}, "run_times": {"this_property": ["Our DFT code, r²SCAN+U single point with Bader charges (26 atoms, 96 k-points, spin-polarised): 2.5 min on 16 vCPUs (AMD EPYC)."]}}